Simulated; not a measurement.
{"formula": "Ta2NiS4", "space_group": "P-3m1", "property": "electric field gradients and quadrupole couplings", "method": {"name": "r²SCAN+rVV10", "program": "our DFT code", "known_error": "In our tests on 74 crystals, none a known magnet or with a U, 83 quadrupole couplings lay typically 10% from the measured ones, but small ones can be far off, and in four salts with nearly degenerate d orbitals Fe's Mössbauer splittings were mostly 1.6 to 3 times too large."}, "notes": ["The gradients are for atoms at rest. Vzz is the tensor's principal value of largest size. A coupling is the size of eQVzz/h, for the isotope's tabulated quadrupole moment Q (Stone, IAEA, INDC(NDS)-0833, 2021). A site's number counts its element's sites in the structure's order.", "Spin–orbit coupling is left out, which can move the gradients at and beside Ta. In our tests it moved some heavy elements' by next to nothing, and Bi's in Bi₂Se₃ by over half.", "The gradient at Ni is less sure than the known error says. In our repeats of gradients over 0.3 × 10²¹ V/m² that passed our other checks, our DFT code's and VASP's sizes differed by over a quarter at 17 of 48 sites of Ni and 12 of 44 of Ir, against 4% of all others.", "The remaining notes are on the crystal's structure and ground state.", "Without a U, r²SCAN+rVV10 can turn an insulating sulfide or selenide with moments into a metal, as r²SCAN did GaV₄S₈ in our tests, though most such metals had no gap in HSE06 either.", "r²SCAN+rVV10 can give a metal moments that are too large, or that the real one lacks, and can choose the wrong order."], "caution": "Some of these results are doubtful; see the notes after them.", "structure": {"cell": {"a": 3.336, "c": 11.994}, "sites": [["Ni", "1a", 0, 0, 0], ["Ta", "2c", 0, 0, 0.2477], ["S", "2d", "1/3", "2/3", 0.116], ["S", "2d", "1/3", "2/3", 0.3758]], "relaxed_in": "r²SCAN+rVV10", "starting_structure": "a calculated one from the Materials Project"}, "values": {"sites": {"Ni": {"Vzz_1e21_V_per_m2": 2.51, "asymmetry": 0.39, "isotope": "61Ni", "quadrupole_coupling_size_MHz": 9.81, "highest_NQR_line_MHz": 5.03}, "Ta": {"Vzz_1e21_V_per_m2": -3.51, "asymmetry": 0.53, "isotope": "181Ta", "quadrupole_coupling_size_MHz": 269, "highest_NQR_line_MHz": 55.9}, "S1": {"Vzz_1e21_V_per_m2": 0.99, "asymmetry": 0.96, "isotope": "33S", "quadrupole_coupling_size_MHz": 1.67, "highest_NQR_line_MHz": 0.953}, "S2": {"Vzz_1e21_V_per_m2": -3.96, "asymmetry": 0.03, "Vzz_axis": "along c", "isotope": "33S", "quadrupole_coupling_size_MHz": 6.64, "highest_NQR_line_MHz": 3.32}}}, "ground_state": {"method": "r²SCAN+rVV10", "program": "our DFT code", "energy_above_hull_meV_per_atom": 66, "magnetic_order": "antiferromagnetic"}, "notes_on_the_results": {"notes": ["By Löwdin's projections, S1's p orbital along the axis of Vzz holds 1.53 electrons, and the two across it 1.55 each on average; S2's p orbital along the axis of Vzz holds 1.56 electrons, and the two across it 1.43 each on average. These counts move charge from anions to cations, so they compare only between sites with like neighbours, and to about 0.03 electron. In our tests an imbalance of under 0.2 electron followed the gradient poorly.", "At Ni and Ta, a coarser mesh of k-points may change the gradient by up to a quarter, or by 0.04 × 10²¹ V/m² where it is small.", "The gradients are those of the magnetic state, whose order, uneven filling of the orbitals or slight distortion can give a site a gradient or an asymmetry that the structure's symmetry forbids. Where it makes a site's atoms differ, the largest is given. Vzz runs from −0.82 to +0.99 at S1, from −3.96 to −3.33 at S2 and from −3.51 to −3.00 at Ta. An NQR line leaves out the hyperfine field of that order, which would split it.", "Where the asymmetry is near 1, Vzz's sign and axis say little.", "The remaining notes are on the crystal's structure and ground state.", "In its magnetic order, a distortion strains the crystal by up to 0.3% and shifts atoms by up to 0.06 Å, which is averaged out in the structure that is given."]}, "run_times": {"this_property": ["Our DFT code, r²SCAN+rVV10 single point with electric field gradients, 2 runs (28 atoms, spin-polarised): 89 s (120 k-points) and 2.7 min (240 k-points) on 16 vCPUs (AMD EPYC).", "Our DFT code, r²SCAN+rVV10 single point (28 atoms, 288 k-points, spin-polarised): 3.5 min on 16 vCPUs (AMD EPYC).", "Together these used 2.1 vCPU-hours."]}}